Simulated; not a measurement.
{"material": "amorphous SiO₂/largely crystalline HfO₂ with an oxide layer of 75% Dy and 25% Zr", "family": "dipole layers between amorphous silica and largely crystalline hafnia", "design": {"dopant": "Dy", "codopant": "Zr", "share": 25}, "added_cations_1e14_per_cm2": {"Dy": 5.44, "Zr": 1.81}, "method": "Learned potentials made this structure. NEP89 quenched the two films, and PET-MAD relaxed them, and then, with every mass set to 25 u, melted the middle of the stack at 5000 K, held it at 3200 K for 4.5 ps, cooled it to 1400 K in 9 ps and then to 100 K, and relaxed it. r²SCAN in our DFT code at 500 eV (PAW, Γ point, dipole correction) then relaxed it for up to 12 steps, towards 0.12 eV/Å. Atoms tagged 0 stayed where the potentials put them, and those tagged 2 moved as one body. The undoped stacks' and crystalline oxides' values were calculated beforehand in our DFT code, with the same PAW files. A threshold shift is the vacuum step of a blank, which is the same stack with a layer of HfO₂, less this stack's. The learned potential is poor for open 4f shells, so it melted Y in place of Dy, and only the DFT relaxation tells the two apart. There Dy is trivalent, with its 4f electrons held in the core, so their levels are left out of the gap.", "check_against_measurements": "This method missed its check: for six elements, differences between mean shifts were 0.32 V off, where 0.25 was allowed and predicting no change gives 0.44. That supports a large change's direction, and not its size. The other quantities are unchecked. Measured with Dy alone, in other stacks: about −0.25 V from a 1 nm cap, of which an unknown share reached the interface (Van Elshocht et al., Journal of Vacuum Science and Technology B 27, 209, 2009). No measured shift was compared for Zr.", "limits": "There is no silicon channel, gate metal or fixed charge, and the layer was put at the interface by hand. The potentials have no explicit long-range electrostatics. PET-MAD's energies favour large dipoles more than r²SCAN's do, so it probably exaggerates differences between layers. The slab's free faces can set its gap. The melt's height is fixed by an assumed volume for each oxide, which the added thickness mostly repeats.", "note": "This is one small glass. Its step scatters from glass to glass by 0.6 to 1.2 V, depending on the layer, so only the mean of many is a prediction. A state's shares are as our DFT code divides it among the atoms, and another division would give other shares.", "caution": "Some of these results are doubtful; see the notes after them.", "zero_of_the_shifts": "The blank only adds HfO₂ to HfO₂, which should shift nothing, yet its vacuum step lies 0.26 ± 0.05 V from that of the stack with no layer, for an unknown cause. So the zero of these shifts is unsure by about that much, and those from the blank were mostly more negative than the measured ones.", "threshold_shift_of_all_cells_V": {"mean": -0.361, "standard_error": 0.074, "cells": 127, "mean_from_the_stack_with_no_layer": -0.1}, "r2SCAN": {"vacuum_step_hafnia_less_silica_eV": -1.192, "slab_gap_eV": 4.269, "highest_filled_state_shares": {"Si": 0.01, "O": 0.95, "Hf": 0.02, "Dy": 0.01, "Zr": 0.01}, "lowest_empty_state_shares": {"Si": 0.0, "O": 0.43, "Hf": 0.49, "Dy": 0.07, "Zr": 0.01}, "threshold_shift_V": -0.075, "largest_force_left_eV_per_angstrom": 1.641, "dopants": {"Dy": {"effective_coordination_number": 5.56, "oxygen_bond_angstrom": 2.277, "share_of_its_oxygens_on_Si": 0.27, "share_of_its_oxygens_on_Hf": 0.73}, "Zr": {"effective_coordination_number": 5.19, "oxygen_bond_angstrom": 2.075, "share_of_its_oxygens_on_Si": 0.23, "share_of_its_oxygens_on_Hf": 0.69}}, "Si_O_Si_bridges": 44, "oxygens_on_one_Si": 8, "O_O_bonds": 0}, "structure_from_the_learned_potentials": {"cell_angstrom": [10.5, 10.5, 29.0], "elements": "Si O Si O O O O O O Si O O Si O O O Si O O O Si O O O Si O O O O O Si O Si Si Si Si Si Si O O O O O Si Si O O O Si O O Si O Si Si O O Si O Si O O O O Si O O O O O Si O O O O Hf O O O O Hf O O Hf O Hf Hf O O O O O Hf O Hf O Hf O Hf Hf Hf O Hf O Hf O Hf O Hf O O Hf O O Hf O Hf O O O O O O Hf Hf Hf Hf O O O O Hf O O O O O O O O O Hf O O O O O O O O Dy O O Zr Dy Dy O Zr O O Dy O O Dy Dy", "tags": "110101100111101110000000111110101111000111001001001010011001101110010001122221121222121211112112111212122211222112112211121112211222222211112212111111111111111111111", "positions_angstrom": [[7.415, 3.144, 11.767], [6.936, 10.115, 12.997], [9.562, 9.841, 6.436], [7.865, 6.827, 10.584], [8.583, 8.67, 5.828], [8.041, 2.142, 12.91], [0.543, 2.824, 12.367], [3.155, 3.699, 7.991], [9.185, 4.072, 5.732], [2.259, 6.247, 10.881], [3.416, 0.907, 9.367], [0.035, 9.263, 11.9], [7.829, 8.182, 9.658], [2.905, 9.26, 7.724], [3.482, 9.004, 10.343], [5.211, 2.947, 9.651], [2.748, 9.928, 9.211], [1.441, 1.63, 7.427], [7.373, 2.01, 5.911], [2.531, 6.176, 7.441], [7.741, 3.559, 6.362], [5.068, 5.57, 7.721], [2.299, 7.861, 5.501], [6.284, 1.317, 8.182], [0.834, 9.566, 13.298], [1.224, 2.977, 9.718], [9.373, 8.669, 9.629], [3.095, 7.028, 12.049], [4.981, 8.847, 12.366], [8.574, 0.166, 7.453], [9.79, 7.15, 14.402], [7.752, 3.458, 8.018], [3.424, 8.605, 11.919], [6.711, 2.626, 9.024], [4.25, 1.85, 10.429], [6.038, 9.948, 11.654], [7.122, 0.737, 6.926], [2.515, 6.272, 5.824], [0.587, 4.054, 7.447], [0.449, 8.261, 14.254], [5.215, 0.787, 11.258], [3.356, 5.76, 9.785], [2.121, 0.061, 5.523], [1.067, 1.28, 5.858], [8.065, 6.087, 12.038], [4.037, 5.784, 5.347], [10.129, 0.573, 5.524], [1.184, 9.869, 9.63], [3.575, 5.255, 8.276], [0.416, 9.106, 6.948], [5.955, 3.533, 12.249], [7.108, 8.424, 6.527], [8.386, 4.488, 11.798], [5.492, 5.781, 6.161], [1.964, 9.177, 6.398], [6.843, 9.264, 10.423], [2.436, 9.459, 12.868], [1.657, 3.068, 8.163], [7.347, 8.009, 8.087], [1.631, 3.275, 11.271], [6.735, 6.33, 12.925], [6.373, 9.893, 6.368], [1.094, 7.29, 10.375], [1.664, 4.897, 11.501], [0.296, 8.739, 10.389], [0.985, 2.749, 5.149], [1.237, 5.369, 5.276], [7.617, 2.415, 10.341], [6.233, 7.219, 5.895], [6.572, 4.59, 5.835], [0.334, 4.105, 5.846], [8.397, 7.651, 15.136], [0.598, 9.458, 19.426], [2.471, 8.155, 22.03], [0.708, 3.222, 23.846], [4.22, 7.042, 22.317], [5.966, 5.635, 21.832], [0.882, 1.536, 20.213], [4.298, 1.724, 20.234], [7.724, 0.415, 23.782], [5.949, 0.481, 19.678], [4.216, 3.226, 23.844], [0.714, 0.413, 23.788], [4.214, 1.791, 22.319], [10.272, 6.086, 15.574], [0.72, 7.039, 22.324], [9.153, 5.896, 19.608], [7.712, 3.224, 23.842], [6.946, 4.143, 17.161], [0.419, 3.247, 15.441], [2.869, 8.359, 18.377], [2.15, 5.985, 17.381], [9.462, 4.374, 23.419], [3.005, 0.575, 18.496], [5.714, 7.754, 19.614], [2.458, 0.378, 21.834], [9.625, 0.354, 19.646], [1.763, 9.762, 16.344], [7.991, 2.952, 18.5], [2.462, 4.374, 23.419], [2.594, 9.78, 19.908], [5.964, 2.906, 22.024], [0.907, 4.333, 17.074], [4.212, 5.665, 23.785], [0.71, 1.788, 22.317], [4.226, 8.474, 23.846], [8.178, 5.622, 16.278], [3.727, 4.154, 18.932], [5.965, 4.375, 23.413], [7.72, 8.474, 23.843], [5.97, 8.158, 22.022], [7.856, 8.988, 17.326], [2.07, 2.641, 17.304], [9.463, 5.634, 21.838], [2.497, 5.741, 19.522], [5.391, 6.545, 18.1], [9.473, 9.627, 23.415], [9.474, 8.156, 22.03], [4.074, 6.82, 20.286], [8.867, 1.619, 15.263], [7.933, 9.743, 19.246], [0.725, 8.471, 23.851], [6.27, 6.272, 15.609], [2.481, 2.504, 19.302], [7.162, 1.01, 14.548], [7.715, 1.79, 22.313], [5.973, 9.624, 23.414], [7.603, 7.066, 20.21], [9.639, 9.725, 17.104], [5.967, 0.382, 21.832], [7.711, 5.667, 23.791], [7.72, 7.041, 22.318], [4.217, 0.415, 23.787], [2.461, 2.902, 22.034], [9.468, 0.381, 21.827], [2.456, 5.63, 21.836], [9.568, 1.731, 18.164], [5.824, 9.282, 18.145], [4.576, 9.429, 20.252], [1.181, 4.173, 19.201], [0.714, 5.663, 23.796], [2.471, 9.624, 23.419], [7.743, 1.586, 20.185], [9.462, 2.909, 22.025], [3.151, 2.604, 11.38], [5.766, 2.265, 15.141], [9.376, 6.614, 12.903], [4.327, 8.097, 15.468], [6.239, 1.741, 18.123], [8.255, 4.402, 14.647], [6.298, 8.09, 14.266], [9.477, 4.64, 17.721], [8.6, 7.112, 17.81], [9.696, 3.032, 13.884], [3.801, 9.728, 16.87], [5.963, 4.422, 14.183], [8.124, 4.284, 19.896], [4.298, 6.412, 16.519], [0.631, 6.674, 19.936], [0.461, 0.414, 14.048], [0.352, 0.961, 16.204], [6.854, 9.85, 15.705], [4.213, 4.636, 15.635], [0.8, 8.222, 17.481], [4.941, 3.195, 17.143]]}, "structure_after_r2SCAN": {"cell_angstrom": [10.5, 10.5, 29.0], "elements": "Si O Si O O O O O O Si O O Si O O O Si O O O Si O O O Si O O O O O Si O Si Si Si Si Si Si O O O O O Si Si O O O Si O O Si O Si Si O O Si O Si O O O O Si O O O O O Si O O O O Hf O O O O Hf O O Hf O Hf Hf O O O O O Hf O Hf O Hf O Hf Hf Hf O Hf O Hf O Hf O Hf O O Hf O O Hf O Hf O O O O O O Hf Hf Hf Hf O O O O Hf O O O O O O O O O Hf O O O O O O O O Dy O O Zr Dy Dy O Zr O O Dy O O Dy Dy", "tags": "110101100111101110000000111110101111000111001001001010011001101110010001122221121222121211112112111212122211222112112211121112211222222211112212111111111111111111111", "positions_angstrom": [[7.769, 3.083, 11.697], [7.141, 10.154, 12.9], [9.562, 9.841, 6.436], [8.106, 6.846, 10.458], [8.583, 8.67, 5.828], [8.433, 2.091, 12.839], [0.831, 2.745, 12.281], [3.155, 3.699, 7.991], [9.185, 4.072, 5.732], [2.334, 6.318, 10.858], [3.548, 0.954, 9.306], [0.109, 9.397, 11.759], [7.98, 8.211, 9.584], [2.905, 9.26, 7.724], [3.714, 8.995, 10.174], [5.344, 3.004, 9.644], [2.888, 9.975, 9.17], [1.441, 1.63, 7.427], [7.373, 2.01, 5.911], [2.531, 6.176, 7.441], [7.741, 3.559, 6.362], [5.068, 5.57, 7.721], [2.299, 7.861, 5.501], [6.284, 1.317, 8.182], [1.093, 9.696, 13.027], [1.286, 3.009, 9.713], [9.513, 8.729, 9.467], [3.185, 7.136, 11.983], [5.197, 8.847, 12.235], [8.574, 0.166, 7.453], [10.162, 7.323, 14.12], [7.752, 3.458, 8.018], [3.647, 8.664, 11.758], [6.804, 2.592, 9.034], [4.399, 1.876, 10.374], [6.23, 9.994, 11.574], [7.122, 0.737, 6.926], [2.515, 6.272, 5.824], [0.587, 4.054, 7.447], [0.899, 8.36, 13.944], [5.353, 0.795, 11.182], [3.418, 5.799, 9.767], [2.121, 0.061, 5.523], [1.067, 1.28, 5.858], [8.398, 6.051, 11.864], [4.037, 5.784, 5.347], [10.129, 0.573, 5.524], [1.342, 9.957, 9.618], [3.575, 5.255, 8.276], [0.416, 9.106, 6.948], [6.314, 3.445, 12.216], [7.108, 8.424, 6.527], [8.665, 4.472, 11.548], [5.492, 5.781, 6.161], [1.964, 9.177, 6.398], [7.045, 9.31, 10.361], [2.664, 9.691, 12.532], [1.657, 3.068, 8.163], [7.347, 8.009, 8.087], [1.828, 3.333, 11.204], [7.115, 6.257, 12.819], [6.373, 9.893, 6.368], [1.184, 7.354, 10.313], [1.781, 4.946, 11.478], [0.404, 8.814, 10.276], [0.985, 2.749, 5.149], [1.237, 5.369, 5.276], [7.783, 2.298, 10.277], [6.233, 7.219, 5.895], [6.572, 4.59, 5.835], [0.334, 4.105, 5.846], [8.866, 8.09, 14.825], [1.395, 8.976, 19.126], [3.219, 7.738, 21.766], [1.456, 2.804, 23.582], [4.968, 6.624, 22.053], [6.713, 5.218, 21.568], [1.459, 1.076, 19.966], [5.024, 1.29, 20.024], [8.472, -0.003, 23.518], [6.681, 0.25, 19.518], [4.964, 2.808, 23.58], [1.462, -0.005, 23.524], [4.961, 1.373, 22.055], [10.725, 6.329, 15.277], [1.468, 6.621, 22.06], [10.001, 5.518, 19.408], [8.46, 2.807, 23.578], [7.858, 3.91, 17.048], [0.966, 2.975, 15.397], [3.639, 7.895, 17.725], [2.908, 5.463, 17.302], [10.21, 3.957, 23.155], [3.689, -0.022, 18.39], [6.527, 7.151, 19.268], [3.206, -0.039, 21.57], [10.378, -0.138, 19.304], [2.376, 9.595, 16.024], [8.736, 2.557, 18.343], [3.21, 3.956, 23.155], [3.416, 8.866, 19.544], [6.712, 2.489, 21.76], [1.704, 3.843, 17.041], [4.96, 5.248, 23.521], [1.458, 1.371, 22.053], [4.974, 8.056, 23.582], [8.908, 5.373, 16.128], [4.367, 3.541, 18.952], [6.713, 3.958, 23.149], [8.467, 8.057, 23.579], [6.718, 7.741, 21.758], [8.427, 8.676, 16.886], [2.672, 2.069, 17.166], [10.211, 5.217, 21.574], [3.271, 5.168, 19.377], [5.937, 5.65, 18.041], [10.221, 9.209, 23.151], [10.221, 7.739, 21.766], [4.665, 6.635, 19.948], [9.253, 1.37, 15.293], [8.349, 9.457, 18.782], [1.472, 8.054, 23.587], [7.055, 6.16, 15.53], [3.163, 1.855, 19.15], [7.548, 0.947, 14.519], [8.463, 1.373, 22.049], [6.72, 9.206, 23.15], [8.416, 6.649, 19.942], [10.314, 9.499, 17.075], [6.715, -0.036, 21.568], [8.459, 5.249, 23.527], [8.468, 6.624, 22.054], [4.964, -0.003, 23.523], [3.209, 2.485, 21.77], [10.216, -0.036, 21.563], [3.204, 5.213, 21.572], [10.333, 1.415, 17.977], [6.48, 7.954, 17.424], [5.545, 8.988, 19.595], [1.864, 3.679, 19.086], [1.462, 5.246, 23.532], [3.219, 9.206, 23.155], [8.53, 1.197, 19.961], [10.21, 2.491, 21.761], [3.329, 2.674, 11.296], [6.319, 2.286, 15.146], [9.702, 6.676, 12.671], [4.828, 7.905, 15.085], [6.897, 1.591, 17.997], [8.922, 4.25, 14.462], [6.713, 8.062, 14.022], [10.353, 4.556, 17.524], [9.322, 6.95, 17.505], [10.198, 2.673, 13.87], [4.417, 9.589, 16.502], [6.558, 4.344, 14.137], [9.01, 3.885, 19.706], [5.032, 6.401, 16.449], [1.457, 6.27, 19.822], [0.709, 0.517, 13.843], [0.909, 0.721, 16.084], [7.047, 9.821, 15.63], [4.888, 4.649, 15.569], [1.392, 7.925, 17.01], [5.752, 3.354, 17.223]]}, "notes_on_the_results": {"known_limit": "Where our DFT code holds a lanthanide's 4f shell in the core, it uses pslibrary's PAW files with an added f projector. That projector was set by agreement with VASP, so a repeat in VASP isn't wholly independent. "}, "run_times": ["melt and quench of 2 cells with the learned potential PET-MAD, 64 runs (165 atoms): 3,005 to 5,240 s each on 4 vCPUs (AMD EPYC).", "r²SCAN relaxation in our DFT code, 128 runs (165 atoms): 149 to 958 s each on 16 vCPUs (AMD EPYC, Intel Xeon).", "HSE06 single point in our DFT code, 4 runs (165 atoms): 611 to 1,019 s each on 16 vCPUs (AMD EPYC, Intel Xeon)."]}